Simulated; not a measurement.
{"formula": "GaN", "crystal": "GaN", "space_group": "P6_3mc", "property": "how much a point defect lowers the lattice thermal conductivity", "of": {"defect": "Fe on Ga's site", "site": "2b (0.3333, 0.6667, 0)", "charge": 0, "unpaired_electrons": 5, "guest's_distance_from_that_site_in_r²SCAN_Å": 0.0, "masses_amu": {"Fe": 55.8, "Ga": 69.7}, "1e20_per_cm3_as_percent_of_the_atoms": 0.11}, "series": ["Defects on Ga's site in GaN, at a charge of 0, as scatterers of heat", "Fe on Ga's site in GaN, at each charge, as a scatterer of heat", "Fe on Ga's site in different crystals, at a charge of 0, as a scatterer of heat"], "method": {"programs": "VASP 6.6.1 for the forces, phono3py 4.13 for three-phonon scattering and the Boltzmann equation, FourPhonon 1.3 for four-phonon scattering, and our own scripts for the sum over the three lowest branches, isotope scattering (by Tamura's formula), relaxations, force constants and T-matrix", "steps": ["The defect's spin and starting structure were taken from a separate search of ours in VASP, among several structures. By that search's energies in r²SCAN, set against HSE06's band edges, this is its stable charge for Fermi levels from 0.54 to 3.04 eV above the valence-band top, in a gap of 3.21 eV.", "It was relaxed in r²SCAN in supercells of 72 and 192 sites, and from r²SCAN's structure in HSE06 and in PBEsol in 72, each at that method's own lattice constants, with its spin held. Since one k-point can distort a defect in the small supercell, r²SCAN relaxed it there with 3 symmetric ones, and the force that one alone then leaves was taken out of the other two methods' relaxations. Its distances and stretching constants are given for the large supercell in r²SCAN, and for the small one in the other two. ", "In each of those, force constants were calculated for the guest and its first neighbours, and for any far-moved or spin-bearing atoms and their neighbours, by moves of ±0.02 Å, with symmetry used for equivalent atoms. In r²SCAN's small supercell that was done for the nearest 18 atoms, out to about the second neighbours, and every method takes the outer ones' part from there. HSE06 and PBEsol take the change from the small supercell to the large one from r²SCAN. Further out, to about 9 Å, the change in the force constants comes from the defect's strain and the pure crystal's third-order constants.", "Each phonon's rate of scattering is the T-matrix's, which holds to all orders for one defect in an endless crystal (after Mingo and others, 2010). It's averaged over the defect's orientations, multiplied by the concentration, and added to the phonon's other rates. A rate that is given for a frequency is a weighted mean over the phonons within about 12% of it, each scaled to it as the fourth power (or within about 20% and as the square, for the pure crystal's). So near a sharp resonance it can be far from the rate at that very frequency. Mass and bonds interfere, so their separate parts don't add up to the whole. A resonance here is a frequency at which one scattering channel's phase shift rises through an odd multiple of π/2, where that channel scatters as strongly as it can. It may be sharp or very broad, and is counted only if the shift goes on by at least 0.1π before it falls back. The shifts are found with the crystal's spectrum smoothed over about 0.2% of its highest frequency, so a resonance that needs a sharper feature of that spectrum, such as a flat band's edge, isn't counted. In 200 tests on coarser grids of frequencies and wavevectors, 96% gave the same result within 3%. In the others the lowest resonance moved by up to 60%, or was found on only one grid.", "The pure crystal was relaxed in each method, at 0 K and with no thermal expansion. HSE06's was relaxed in r²SCAN with the hybrid's change in the forces and stress added, as found in a supercell of 72 atoms.", "Its harmonic force constants come from moving each atom by ±0.02 Å, in r²SCAN in a supercell of 192 atoms. HSE06's and PBEsol's are those, plus the method's own difference from r²SCAN in 72 atoms. Each supercell has one k-point, away from Γ, and a cutoff of 420 eV. The dipoles' long-range part has VASP's Born charges in PBEsol, and the electronic permittivity in r²SCAN from our DFT code. It's multiplied by 1.05 in HSE06 and 0.91 in PBEsol, as fitted to their distant force constants.", "Its third- and fourth-order constants were fitted to the forces in small, randomly shaken supercells, in r²SCAN and in PBEsol. HSE06 has no fit of its own. It takes r²SCAN's, with the third order multiplied by 0.99, the ratio of the two methods' cubic forces in one shaken supercell.", "The conductivity is the lattice's alone, with three-phonon, four-phonon and natural isotope scattering, and is a mean over directions unless one is named. Relaxation times were summed over a mesh of 10,935 wavevectors, except in the three lowest branches, which our own script summed over 6,000 distinct ones that crowd towards Γ. There the three- and four-phonon rates are interpolated, with the three-phonon ones near Γ calculated on meshes two and four times as fine. For longer waves than were calculated, both are taken to fall as the square of the frequency. What the full solution of the Boltzmann equation adds to the relaxation times' result was taken from a mesh of 2,025 wavevectors, and the tunnelling between branches was added."], "known_error": "This method missed our pass mark against measurements at 300 K. For 11 impurities that give few free carriers, r²SCAN's added thermal resistivity is typically off by a factor of 1.6, either way, where the mark was 1.5. The worst three are off by 2.5 to 3, and the conductivity itself typically by 22%. Of 21 pairs of their samples that differ clearly, 15 are in the right order. A twelfth impurity gave no result. The change in the force constants is cut off beyond the nearest atoms, in every method alike. Against r²SCAN's own forces for a frozen sound wave, on ten dopants, that put the bonds' part of the scattering off by about 10% in the middle of the acoustic band, and by a typical factor of 1.5 (2.7 at worst) at the lowest frequencies tested, either way. Against published calculations of 12 defects, r²SCAN's added resistivity is within 40% for nine. For three shallow dopants it's about two to four times smaller than theirs, which we haven't explained."}, "results": {"r²SCAN": {"mean_conductivity_at_300_K_W_per_m_K": {"pure": 236, "1e17 per cm³": 236, "1e18 per cm³": 236, "1e19 per cm³": 234, "1e20 per cm³": 213, "1e21 per cm³": 131}, "defects_per_cm3_that_lower_it_by": {"a tenth": 1e+20, "half": "over 1e21"}, "with_1e20_defects_per_cm3": {"fall_at_300_K_percent": 9.8, "added_thermal_resistivity_at_300_K_m_K_per_kW": 0.46, "conductivity_at_300_K_with_part_of_the_scattering_W_per_m_K": {"the change of mass alone": 217, "the change of the bonds alone": 215}, "other_conductivities_W_per_m_K": {"across c, at 300 K": {"pure": 234, "with_defects": 211}, "along c, at 300 K": {"pure": 241, "with_defects": 218}, "at 200 K": {"pure": 388, "with_defects": 339}, "at 400 K": {"pure": 169, "with_defects": 155}, "at 600 K": {"pure": 106, "with_defects": 99.7}, "with boundaries that limit free paths to 20 nm, at 300 K": {"pure": 21.3, "with_defects": 20.7}, "with boundaries that limit free paths to 100 nm, at 300 K": {"pure": 61.5, "with_defects": 57.6}, "with boundaries that limit free paths to 1000 nm, at 300 K": {"pure": 147, "with_defects": 132}}, "below_which_half_of_the_heat_is_carried_by_relaxation_times_at_300_K": {"frequency_THz": {"pure": 3.5}, "free_path_nm": {"pure": 350}}, "mean_scattering_rates_of_phonons_at_300_K_per_ns": {"1 THz": {"by_the_defects": 0.013, "by_their_mass_alone": 0.0018, "by_their_bonds_alone": 0.011, "in_the_pure_crystal": 1.3}, "1.5 THz": {"by_the_defects": 0.064, "by_their_mass_alone": 0.0092, "by_their_bonds_alone": 0.056, "in_the_pure_crystal": 2.2}, "2 THz": {"by_the_defects": 0.19, "by_their_mass_alone": 0.03, "by_their_bonds_alone": 0.17, "in_the_pure_crystal": 3.9}, "3 THz": {"by_the_defects": 0.85, "by_their_mass_alone": 0.18, "by_their_bonds_alone": 0.75, "in_the_pure_crystal": 12}, "4 THz": {"by_the_defects": 2.5, "by_their_mass_alone": 0.87, "by_their_bonds_alone": 2.6, "in_the_pure_crystal": 30}, "6 THz": {"by_the_defects": 6.4, "by_their_mass_alone": 6.2, "by_their_bonds_alone": 5.5, "in_the_pure_crystal": 27}}}, "lowest_resonance": "none up to 8 THz, below which over 90% of the pure crystal's heat is carried", "the_guest's_neighbours": [{"to": "4 N", "distance_Å": 1.97, "stretching_constant_eV_per_Å2": 8.1}], "Ga's_neighbours_in_the_pure_crystal": [{"to": "4 N", "distance_Å": 1.95, "stretching_constant_eV_per_Å2": 8.2}], "principal_stiffnesses_against_moving_that_atom_alone_eV_per_Å2": {"Fe": [17.2, 17.8, 17.8], "Ga in the pure crystal": [18.7, 19.2, 19.2]}}, "HSE06": {"mean_conductivity_at_300_K_W_per_m_K": {"pure": 234, "1e17 per cm³": 234, "1e18 per cm³": 234, "1e19 per cm³": 232, "1e20 per cm³": 215, "1e21 per cm³": 140}, "defects_per_cm3_that_lower_it_by": {"a tenth": 1.2e+20, "half": "over 1e21"}, "with_1e20_defects_per_cm3": {"fall_at_300_K_percent": 8.3, "added_thermal_resistivity_at_300_K_m_K_per_kW": 0.39, "conductivity_at_300_K_with_part_of_the_scattering_W_per_m_K": {"the change of mass alone": 217, "the change of the bonds alone": 220}, "other_conductivities_W_per_m_K": {"across c, at 300 K": {"pure": 235, "with_defects": 215}, "along c, at 300 K": {"pure": 234, "with_defects": 215}, "at 200 K": {"pure": 390, "with_defects": 348}, "at 400 K": {"pure": 167, "with_defects": 155}, "at 600 K": {"pure": 104, "with_defects": 98.8}, "with boundaries that limit free paths to 20 nm, at 300 K": {"pure": 21.5, "with_defects": 20.9}, "with boundaries that limit free paths to 100 nm, at 300 K": {"pure": 60.9, "with_defects": 57.7}, "with boundaries that limit free paths to 1000 nm, at 300 K": {"pure": 144, "with_defects": 131}}, "below_which_half_of_the_heat_is_carried_by_relaxation_times_at_300_K": {"frequency_THz": {"pure": 3.4}, "free_path_nm": {"pure": 370}}, "mean_scattering_rates_of_phonons_at_300_K_per_ns": {"1 THz": {"by_the_defects": 0.011, "by_their_mass_alone": 0.0017, "by_their_bonds_alone": 0.0099, "in_the_pure_crystal": 1.2}, "1.5 THz": {"by_the_defects": 0.055, "by_their_mass_alone": 0.0088, "by_their_bonds_alone": 0.047, "in_the_pure_crystal": 2.1}, "2 THz": {"by_the_defects": 0.16, "by_their_mass_alone": 0.029, "by_their_bonds_alone": 0.14, "in_the_pure_crystal": 3.9}, "3 THz": {"by_the_defects": 0.66, "by_their_mass_alone": 0.17, "by_their_bonds_alone": 0.58, "in_the_pure_crystal": 12}, "4 THz": {"by_the_defects": 1.6, "by_their_mass_alone": 0.78, "by_their_bonds_alone": 1.9, "in_the_pure_crystal": 30}, "6 THz": {"by_the_defects": 5.3, "by_their_mass_alone": 6.1, "by_their_bonds_alone": 3.4, "in_the_pure_crystal": 29}}}, "lowest_resonance": "none up to 8 THz, below which over 90% of the pure crystal's heat is carried", "the_guest's_neighbours": [{"to": "4 N", "distance_Å": 1.97, "stretching_constant_eV_per_Å2": 8.2}], "Ga's_neighbours_in_the_pure_crystal": [{"to": "3 N", "distance_Å": 1.94, "stretching_constant_eV_per_Å2": 8.1}, {"to": "1 N", "distance_Å": 1.95, "stretching_constant_eV_per_Å2": 7.6}], "principal_stiffnesses_against_moving_that_atom_alone_eV_per_Å2": {"Fe": [17.6, 18.7, 18.7], "Ga in the pure crystal": [18.4, 19.4, 19.4]}}, "PBEsol": {"mean_conductivity_at_300_K_W_per_m_K": {"pure": 221, "1e17 per cm³": 221, "1e18 per cm³": 220, "1e19 per cm³": 218, "1e20 per cm³": 196, "1e21 per cm³": 115}, "defects_per_cm3_that_lower_it_by": {"a tenth": 8.6e+19, "half": "over 1e21"}, "with_1e20_defects_per_cm3": {"fall_at_300_K_percent": 11, "added_thermal_resistivity_at_300_K_m_K_per_kW": 0.58, "conductivity_at_300_K_with_part_of_the_scattering_W_per_m_K": {"the change of mass alone": 204, "the change of the bonds alone": 192}, "other_conductivities_W_per_m_K": {"across c, at 300 K": {"pure": 220, "with_defects": 194}, "along c, at 300 K": {"pure": 223, "with_defects": 199}, "at 200 K": {"pure": 367, "with_defects": 312}, "at 400 K": {"pure": 157, "with_defects": 143}, "at 600 K": {"pure": 97.0, "with_defects": 90.9}, "with boundaries that limit free paths to 20 nm, at 300 K": {"pure": 20.6, "with_defects": 19.8}, "with boundaries that limit free paths to 100 nm, at 300 K": {"pure": 58.6, "with_defects": 53.9}, "with boundaries that limit free paths to 1000 nm, at 300 K": {"pure": 138, "with_defects": 121}}, "below_which_half_of_the_heat_is_carried_by_relaxation_times_at_300_K": {"frequency_THz": {"pure": 3.4}, "free_path_nm": {"pure": 350}}, "mean_scattering_rates_of_phonons_at_300_K_per_ns": {"1 THz": {"by_the_defects": 0.018, "by_their_mass_alone": 0.0019, "by_their_bonds_alone": 0.016, "in_the_pure_crystal": 1.3}, "1.5 THz": {"by_the_defects": 0.087, "by_their_mass_alone": 0.0099, "by_their_bonds_alone": 0.078, "in_the_pure_crystal": 2.4}, "2 THz": {"by_the_defects": 0.27, "by_their_mass_alone": 0.033, "by_their_bonds_alone": 0.24, "in_the_pure_crystal": 4.1}, "3 THz": {"by_the_defects": 1.2, "by_their_mass_alone": 0.2, "by_their_bonds_alone": 1.1, "in_the_pure_crystal": 13}, "4 THz": {"by_the_defects": 4.6, "by_their_mass_alone": 1.0, "by_their_bonds_alone": 5.0, "in_the_pure_crystal": 33}, "6 THz": {"by_the_defects": 7.6, "by_their_mass_alone": 6.2, "by_their_bonds_alone": 10, "in_the_pure_crystal": 29}}}, "lowest_resonance": "none up to 7.8 THz, below which over 90% of the pure crystal's heat is carried", "the_guest's_neighbours": [{"to": "4 N", "distance_Å": 1.96, "stretching_constant_eV_per_Å2": 7.7}], "Ga's_neighbours_in_the_pure_crystal": [{"to": "4 N", "distance_Å": 1.95, "stretching_constant_eV_per_Å2": 7.9}], "principal_stiffnesses_against_moving_that_atom_alone_eV_per_Å2": {"Fe": [16.1, 16.5, 16.5], "Ga in the pure crystal": [17.7, 18.4, 18.4]}}}, "agreement": "At 300 K, 1e20 of these defects per cm³ lower the mean conductivity by 9.8% in r²SCAN, 8.3% in HSE06 and 11% in PBEsol. So the methods roughly agree on the added resistivity, whose largest value is 1.50 times the smallest. Beside that of the Ga that it replaces, the guest's mean stiffness is 7% lower in r²SCAN, 4% lower in HSE06 and 10% lower in PBEsol. In r²SCAN and HSE06 the changes of mass and of the bonds scatter about equally; in PBEsol the change of the bonds alone scatters more than that of mass. None of them has a resonance in the range that was searched.", "structure": {"host": {"cell_in_Å": {"r²SCAN": {"a": 3.189, "c": 5.193}, "HSE06": {"a": 3.184, "c": 5.18}, "PBEsol": {"a": 3.181, "c": 5.182}}, "sites_in_r²SCAN": [["Ga", "2b", 0.3333, 0.6667, 0.0], ["N", "2b", 0.3333, 0.6667, 0.3768]], "starting_structure": "a calculated one from the Materials Project"}, "the_guest's_place_in_r²SCAN_as_fractions_of_the_cell": [0.333, 0.667, 0.0], "nearby_atoms_in_r²SCAN_in_Å_from_the_guest_with_x_along_a_and_y_in_the_plane_of_a_and_b": [["Fe", 0.0, 0.0, 0.0], ["N", 0.0, 0.0, 1.97], ["N", 1.61, -0.93, -0.64], ["N", 0.0, 1.86, -0.64], ["N", -1.61, -0.93, -0.64], ["Ga", 1.6, -0.92, 2.6], ["Ga", 1.6, -0.92, -2.6], ["Ga", -1.6, 2.76, 0.0], ["Ga", 0.0, 1.84, 2.6], ["Ga", 0.0, 1.84, -2.6], ["Ga", 1.6, -2.76, 0.0], ["Ga", 3.19, 0.0, 0.0], ["Ga", 1.6, 2.76, 0.0], ["Ga", -3.19, 0.0, 0.0], ["Ga", -1.6, -0.92, 2.6], ["Ga", -1.6, -0.92, -2.6], ["Ga", -1.59, -2.76, 0.0], ["N", 0.0, 0.0, -3.24]]}, "notes": {"on all the methods": ["These values are for this defect alone, spread at random, with no clusters or precipitates. The higher concentrations may be far more than the crystal can dissolve.", "Scattering by the defect's spin, or by its hopping between equivalent distortions, is left out.", "Spin–orbit coupling is left out.", "In r²SCAN, the added resistivity at 1e20 per cm³ changes by 1.2% without the finest mesh of wavevectors, by relaxation times, and by 6.4% if the second neighbours' own force constants come from the strain alone.", "The pure crystal's own force constants and scattering rates were calculated once beforehand, in 599 core-hours, which the runs below leave out."]}, "run_times": ["r²SCAN relaxation in VASP, 2 runs (72 to 192 atoms): 1,740 to 3,724 s each on 32 vCPUs (AMD EPYC, Intel Xeon).", "r²SCAN relaxation in VASP (72 atoms): 481 s on 16 vCPUs (AMD EPYC).", "r²SCAN force constants in VASP, 7 runs (72 atoms): 1,222 to 1,819 s each on 16 vCPUs (AMD EPYC).", "the change in the force constants, and the supercell's stability, 4 runs: 1 to 3 s each on 4 vCPUs (AMD EPYC, Intel Xeon).", "r²SCAN force constants in VASP, 3 runs (192 atoms): 5,624 to 9,910 s each on 32 vCPUs (AMD EPYC, Intel Xeon).", "the T-matrix, and the Boltzmann equation in phono3py, 3 runs: 221 to 255 s each on 16 vCPUs (AMD EPYC).", "the scattering's phase shifts, for any resonances, 3 runs: 64 to 80 s each on 16 vCPUs (AMD EPYC).", "HSE06 relaxation in VASP (72 atoms): 1,293 s on 32 vCPUs (AMD EPYC).", "HSE06 single point, with the orbitals' phases, in VASP (72 atoms): 846 s on 32 vCPUs (Intel Xeon).", "HSE06 force constants in VASP, 3 runs (72 atoms): 2,756 to 3,600 s each on 32 vCPUs (AMD EPYC, Intel Xeon).", "PBEsol relaxation in VASP (72 atoms): 298 s on 16 vCPUs (Intel Xeon).", "PBEsol force constants in VASP (72 atoms): 1,756 s on 16 vCPUs (AMD EPYC)."]}